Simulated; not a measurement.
{"material": "amorphous La₁O₁.₀₉N₀.₂₇ on monolayer MoTe₂", "family": "amorphous insulators on monolayer channels", "design": {"channel": "MoTe2", "host": "La", "guest": "La", "share": 0.5, "nitrogen": 0.2}, "what": "one periodic stack of partly crystallised La₁O₁.₀₉N₀.₂₇ and monolayer MoTe₂, with two interfaces", "formula": "La53Mo12H8N15O61Te24", "method": "A stack is periodic, with one perfect trigonal prismatic sheet of 12 formula units between the two faces of a film of the insulator. The film was melted and quenched alone by the learned potential PET-MAD, with every mass set to 25 u, and four hydrogens on each face, which extra anions balance (two H₂O in an oxide). Restraints kept it within 21 Å, the anions apart, and each hydrogen on an anion near its face. That potential, with D3's dispersion, laid the sheet on the film and set the stack's height. Then r²SCAN+rVV10 relaxed its atoms for up to about eight steps at Γ, and r²SCAN at one other k-point lined up the sheet and the film's middle by the potentials at their atoms. The insulator's edges are medians over 6 cells of the glass alone, which PET-MAD quenched and r²SCAN relaxed. They are from PBE0 with 1/ε∞ of exact exchange, in one snapshot of PET-MAD's zero-point and 300 K vibrations. The sheet is cut from the 2H crystal, as r²SCAN+rVV10 relaxes that. Its edges are the free sheet's in HSE06, each moved as spin–orbit coupling moves r²SCAN's. The code is our DFT code, but for the crystal, the spin–orbit shifts and the glass's ε∞, which are VASP's.", "check_against_measurements": {"summary": "This method failed its check, against 20 barriers for holes by photoemission on MoS₂ and WS₂ of one or more layers. A change of insulator was 1.31 eV off (root mean square), where 0.5 was allowed and predicting no change gives 1.28. The values were 1.0 eV off, and the worst, one each of TiO₂ and ZnO, 2.5 eV. Three changes of channel on silica were 0.95 eV off, against 0.57. Six conduction edges by internal photoemission were from 0.4 eV too low to 1.4 eV too high. These figures are from before hydrogen was tethered to the anions in the melt. The channel's gap, which the barrier for electrons subtracts, is unchecked, as are the density, the permittivity and the bonds.", "properties": {}}, "caveats": ["The barriers rest on the dipoles of the film's faces, which the potential and the assumed amount of hydrogen set, and the standard errors leave that out. The potential feels no long-range field, and nothing keeps a film unpolarised. So a stack's barriers are for the film's middle, between faces whose own can differ by 2 eV. An insulator that is grown on a sheet may meet it quite differently, and its screening of the sheet's gap isn't included.", "A stack has a gap if r²SCAN gives it over 0.3 eV at its one k-point. The others are averaged in, and the mean is unsound if they are the majority.", "By our own rule, a cell is partly crystallised if its cations' strongest Bragg peak is over half a perfect crystal's. Glassy ones have 0.15 to 0.4 of it, and some lie between.", "The hybrid's gaps of these glasses can miss those of real films by about 2 eV either way. Silica's is 9.9 eV against a measured 8.9 (Afanas'ev and Stesmans, 2000).", "The quick quench leaves defects in some films, such as molecules of water, or silicon with under four anions."], "this_stack": {"electron_barrier_ev": null, "hole_barrier_ev": null, "r2scan_gap_at_one_k_point_ev": 0.024}, "mean_of_all_stacks": {"electron_barrier_ev": null, "hole_barrier_ev": null, "percent_with_a_gap": 0.0}, "partly_crystallised": true, "strongest_bragg_peak_of_the_cations": 0.607, "closest_pair_across_without_hydrogen": {"atoms": "Te–O", "angstrom": 3.09}, "hydrogens_on_no_anion": 0, "oxygens_with_two_or_more_hydrogens": 0, "quench_ps": 15.6, "structure_from_learned_potential": {"lattice_angstrom": [[12.271, 0.0, 0.0], [-6.135, 10.627, 0.0], [0.0, 0.0, 26.501]], "sites_fractional": [["Mo", 0.1352, 0.6734, 0.0615], ["Te", 0.8019, 0.3336, 0.9947], ["Te", 0.8034, 0.3349, 0.1288], ["Mo", 0.3053, 0.0006, 0.0606], ["Te", 0.9704, 0.6679, 0.991], ["Te", 0.968, 0.671, 0.1283], ["Mo", 0.1359, 0.1695, 0.0602], ["Te", 0.8024, 0.8351, 0.9923], ["Te", 0.8056, 0.8383, 0.1254], ["Mo", 0.3097, 0.5016, 0.061], ["Te", 0.9691, 0.1682, 0.9909], ["Te", 0.9689, 0.1664, 0.1278], ["Mo", 0.4729, 0.8346, 0.0616], ["Te", 0.1358, 0.502, 0.9964], ["Te", 0.1388, 0.5024, 0.1254], ["Mo", 0.4688, 0.3334, 0.0608], ["Te", 0.1391, 0.0026, 0.9923], ["Te", 0.1369, 0.0013, 0.1265], ["Mo", 0.6374, 0.6674, 0.0605], ["Te", 0.3038, 0.3337, 0.9932], ["Te", 0.3027, 0.3325, 0.1293], ["Mo", 0.8016, 0.0041, 0.0597], ["Te", 0.4749, 0.6703, 0.9934], ["Te", 0.4733, 0.6679, 0.1294], ["Mo", 0.6354, 0.165, 0.0614], ["Te", 0.3047, 0.8323, 0.9938], ["Te", 0.3067, 0.8366, 0.1287], ["Mo", 0.8055, 0.5038, 0.0607], ["Te", 0.4709, 0.167, 0.9928], ["Te", 0.4695, 0.1671, 0.129], ["Mo", 0.9706, 0.834, 0.0587], ["Te", 0.6369, 0.5004, 0.9925], ["Te", 0.6366, 0.5006, 0.1277], ["Mo", 0.9667, 0.3301, 0.061], ["Te", 0.6343, 0.0004, 0.9918], ["Te", 0.6374, 0.0009, 0.1299], ["O", 0.3731, 0.8728, 0.5456], ["La", 0.2537, 0.6578, 0.5247], ["La", 0.6865, 0.7268, 0.737], ["La", 0.4667, 0.3885, 0.3642], ["O", 0.9069, 0.9416, 0.3795], ["La", 0.273, 0.9959, 0.5018], ["N", 0.805, 0.6263, 0.7511], ["N", 0.1965, 0.9866, 0.5808], ["La", 0.7736, 0.3918, 0.3795], ["O", 0.036, 0.5281, 0.5438], ["La", 0.9288, 0.9876, 0.4725], ["O", 0.6489, 0.717, 0.6354], ["O", 0.2861, 0.2894, 0.2969], ["La", 0.798, 0.6368, 0.8465], ["N", 0.0935, 0.5592, 0.7236], ["La", 0.4087, 0.6752, 0.3879], ["O", 0.2894, 0.1546, 0.8095], ["O", 0.268, 0.3619, 0.5777], ["La", 0.3388, 0.066, 0.7347], ["N", 0.4551, 0.6245, 0.5354], ["O", 0.9747, 0.2041, 0.4615], ["O", 0.6668, 0.0451, 0.6764], ["La", 0.039, 0.8289, 0.2518], ["O", 0.0038, 0.1987, 0.3416], ["La", 0.1391, 0.1065, 0.369], ["La", 0.1624, 0.8271, 0.3942], ["La", 0.9275, 0.6191, 0.4984], ["N", 0.5588, 0.2909, 0.4063], ["O", 0.2811, 0.0385, 0.3477], ["La", 0.6854, 0.1733, 0.2627], ["O", 0.1064, 0.2798, 0.7021], ["La", 0.1209, 0.952, 0.847], ["La", 0.696, 0.5221, 0.631], ["O", 0.8298, 0.7354, 0.4604], ["O", 0.8064, 0.4062, 0.4725], ["La", 0.3727, 0.2259, 0.6062], ["La", 0.4462, 0.5767, 0.8292], ["O", 0.4825, 0.0498, 0.4629], ["N", 0.8321, 0.4145, 0.2767], ["N", 0.7259, 0.0844, 0.8507], ["O", 0.1196, 0.6678, 0.2297], ["La", 0.0311, 0.7197, 0.7396], ["N", 0.0315, 0.7009, 0.8327], ["O", 0.2601, 0.1735, 0.6878], ["O", 0.0815, 0.0267, 0.2779], ["O", 0.3965, 0.3864, 0.8754], ["La", 0.3307, 0.8376, 0.2744], ["O", 0.4196, 0.713, 0.255], ["O", 0.7097, 0.9308, 0.4485], ["La", 0.9851, 0.8615, 0.6057], ["O", 0.1025, 0.9318, 0.759], ["N", 0.8334, 0.9182, 0.5511], ["La", 0.784, 0.0369, 0.3695], ["O", 0.2636, 0.6483, 0.6241], ["La", 0.0379, 0.3734, 0.7612], ["O", 0.2374, 0.937, 0.2312], ["O", 0.8, 0.9509, 0.7591], ["La", 0.5794, 0.9611, 0.5069], ["N", 0.6905, 0.1562, 0.5422], ["O", 0.3456, 0.8286, 0.3698], ["N", 0.954, 0.0088, 0.6553], ["O", 0.0829, 0.7379, 0.3185], ["O", 0.2523, 0.5268, 0.3357], ["La", 0.6895, 0.7142, 0.5283], ["N", 0.6645, 0.719, 0.8257], ["La", 0.6675, 0.204, 0.6281], ["O", 0.0274, 0.0983, 0.8321], ["O", 0.0921, 0.379, 0.244], ["La", 0.4182, 0.5747, 0.6192], ["La", 0.3121, 0.6863, 0.7251], ["La", 0.021, 0.5244, 0.6355], ["O", 0.5969, 0.3345, 0.5851], ["La", 0.0264, 0.065, 0.7384], ["O", 0.0608, 0.7369, 0.6474], ["La", 0.1782, 0.297, 0.8653], ["La", 0.7345, 0.7202, 0.3855], ["La", 0.0546, 0.529, 0.3012], ["O", 0.5378, 0.5701, 0.2867], ["N", 0.8259, 0.6473, 0.5661], ["O", 0.6209, 0.8179, 0.3467], ["La", 0.9986, 0.1489, 0.2607], ["O", 0.7163, 0.4032, 0.845], ["La", 0.4807, 0.2742, 0.8459], ["La", 0.2919, 0.8813, 0.6257], ["O", 0.124, 0.9829, 0.4414], ["La", 0.0771, 0.2218, 0.6211], ["O", 0.476, 0.4282, 0.652], ["O", 0.7997, 0.7409, 0.2461], ["La", 0.3307, 0.4841, 0.2629], ["O", 0.2406, 0.4023, 0.7932], ["O", 0.2657, 0.3064, 0.412], ["O", 0.5233, 0.5754, 0.4146], ["O", 0.7261, 0.5448, 0.3487], ["O", 0.5231, 0.4087, 0.7774], ["O", 0.5402, 0.309, 0.2869], ["La", 0.8062, 0.9421, 0.8511], ["La", 0.7085, 0.3964, 0.7526], ["La", 0.4871, 0.0831, 0.3739], ["O", 0.4422, 0.0971, 0.6475], ["O", 0.7927, 0.4144, 0.6657], ["La", 0.1845, 0.6444, 0.8654], ["La", 0.5873, 0.2686, 0.4963], ["La", 0.3551, 0.4196, 0.493], ["O", 0.293, 0.8617, 0.7174], ["O", 0.7072, 0.1795, 0.3515], ["O", 0.1508, 0.758, 0.4764], ["La", 0.8228, 0.2904, 0.8664], ["O", 0.9207, 0.8426, 0.8768], ["La", 0.6855, 0.501, 0.264], ["La", 0.901, 0.3023, 0.5194], ["La", 0.6265, 0.7983, 0.2631], ["O", 0.9974, 0.4746, 0.3825], ["La", 0.107, 0.3692, 0.4029], ["O", 0.819, 0.2837, 0.7735], ["O", 0.2897, 0.5336, 0.8971], ["O", 0.7795, 0.0353, 0.2728], ["O", 0.5424, 0.1728, 0.7701], ["N", 0.2935, 0.8975, 0.869], ["O", 0.3816, 0.2294, 0.5149], ["La", 0.3527, 0.3683, 0.7285], ["N", 0.4855, 0.044, 0.2793], ["O", 0.0398, 0.3986, 0.8517], ["La", 0.7525, 0.9431, 0.6316], ["La", 0.6668, 0.0707, 0.7667], ["O", 0.4552, 0.6069, 0.7302], ["O", 0.9434, 0.2979, 0.6067], ["La", 0.3429, 0.1378, 0.2631], ["O", 0.2607, 0.5383, 0.4533], ["O", 0.3345, 0.6901, 0.8113], ["H", 0.7968, 0.7516, 0.2098], ["H", 0.1331, 0.6479, 0.196], ["H", 0.0755, 0.3958, 0.21], ["H", 0.8612, 0.4294, 0.2395], ["H", 0.025, 0.7162, 0.8707], ["H", 0.3404, 0.9003, 0.8365], ["H", 0.3273, 0.5236, 0.9272], ["H", 0.3647, 0.942, 0.8944]]}, "structure_after_r2scan": {"lattice_angstrom": [[12.271, 0.0, 0.0], [-6.135, 10.627, 0.0], [0.0, 0.0, 26.501]], "sites_fractional": [["Mo", 0.078, 0.6562, 0.0561], ["Te", 0.764, 0.3368, 0.9966], ["Te", 0.7644, 0.3362, 0.1184], ["Mo", 0.2626, 0.0224, 0.0559], ["Te", 0.927, 0.6673, 0.9843], ["Te", 0.9297, 0.6709, 0.1271], ["Mo", 0.0774, 0.1512, 0.0567], ["Te", 0.7603, 0.837, 0.9936], ["Te", 0.7612, 0.8374, 0.1147], ["Mo", 0.2648, 0.5158, 0.0553], ["Te", 0.9295, 0.1692, 0.9839], ["Te", 0.9281, 0.1694, 0.1274], ["Mo", 0.4522, 0.8402, 0.0566], ["Te", 0.0969, 0.5061, 0.9857], ["Te", 0.0987, 0.5049, 0.1244], ["Mo", 0.4454, 0.3374, 0.0568], ["Te", 0.0956, 0.0033, 0.9845], ["Te", 0.0945, 0.001, 0.1267], ["Mo", 0.579, 0.6501, 0.0557], ["Te", 0.2614, 0.3315, 0.996], ["Te", 0.2623, 0.3356, 0.1191], ["Mo", 0.7616, 0.0241, 0.0556], ["Te", 0.4317, 0.6724, 0.9854], ["Te", 0.4284, 0.6671, 0.1265], ["Mo", 0.5801, 0.1518, 0.0572], ["Te", 0.2651, 0.8382, 0.9947], ["Te", 0.2668, 0.8401, 0.1162], ["Mo", 0.7609, 0.5199, 0.0569], ["Te", 0.4325, 0.1724, 0.9857], ["Te", 0.4293, 0.17, 0.1273], ["Mo", 0.9456, 0.8354, 0.0546], ["Te", 0.5952, 0.5016, 0.9842], ["Te", 0.594, 0.5028, 0.1283], ["Mo", 0.9468, 0.334, 0.056], ["Te", 0.5961, 0.0054, 0.9834], ["Te", 0.5974, 0.0043, 0.1293], ["O", 0.398, 0.8705, 0.5481], ["La", 0.2697, 0.6576, 0.5272], ["La", 0.6794, 0.701, 0.7401], ["La", 0.4871, 0.4024, 0.3681], ["O", 0.9284, 0.9499, 0.3803], ["La", 0.2947, 0.9966, 0.5031], ["N", 0.8054, 0.6104, 0.7579], ["N", 0.2154, 0.9801, 0.5818], ["La", 0.7947, 0.3994, 0.3801], ["O", 0.0515, 0.5308, 0.5471], ["La", 0.9483, 0.9871, 0.4742], ["O", 0.6637, 0.7069, 0.6379], ["O", 0.3248, 0.3072, 0.3003], ["La", 0.7943, 0.6186, 0.8511], ["N", 0.0992, 0.5548, 0.7443], ["La", 0.4281, 0.6865, 0.3913], ["O", 0.2727, 0.182, 0.7987], ["O", 0.2865, 0.3604, 0.5804], ["La", 0.3315, 0.0557, 0.7334], ["N", 0.479, 0.6213, 0.5407], ["O", 0.9828, 0.202, 0.4583], ["O", 0.6817, 0.0454, 0.6801], ["La", 0.058, 0.8467, 0.2519], ["O", 0.0255, 0.2105, 0.3415], ["La", 0.1594, 0.1142, 0.3702], ["La", 0.1729, 0.8285, 0.3957], ["La", 0.9456, 0.6218, 0.4993], ["N", 0.5746, 0.2934, 0.4045], ["O", 0.2963, 0.0406, 0.348], ["La", 0.6979, 0.1901, 0.2646], ["O", 0.1078, 0.267, 0.7032], ["La", 0.1078, 0.9312, 0.8512], ["La", 0.7146, 0.5205, 0.6323], ["O", 0.8531, 0.7454, 0.4627], ["O", 0.8277, 0.4084, 0.4731], ["La", 0.3941, 0.2263, 0.6081], ["La", 0.4454, 0.5638, 0.8329], ["O", 0.5081, 0.0521, 0.4654], ["N", 0.8574, 0.4286, 0.2813], ["N", 0.7007, 0.0562, 0.85], ["O", 0.1236, 0.6797, 0.2264], ["La", 0.0256, 0.7045, 0.7436], ["N", 0.0373, 0.6958, 0.8384], ["O", 0.2627, 0.1679, 0.6829], ["O", 0.1036, 0.0468, 0.2766], ["O", 0.3816, 0.3687, 0.8831], ["La", 0.3439, 0.846, 0.2763], ["O", 0.4366, 0.7247, 0.2547], ["O", 0.7286, 0.9236, 0.45], ["La", 0.0066, 0.8575, 0.6087], ["O", 0.1084, 0.9203, 0.7623], ["N", 0.8464, 0.9226, 0.5559], ["La", 0.8082, 0.0496, 0.3721], ["O", 0.273, 0.6394, 0.6286], ["La", 0.0123, 0.3457, 0.7553], ["O", 0.2556, 0.9508, 0.2275], ["O", 0.793, 0.9263, 0.7562], ["La", 0.6054, 0.964, 0.5103], ["N", 0.7129, 0.1611, 0.5437], ["O", 0.357, 0.8316, 0.3707], ["N", 0.9691, 0.9995, 0.6575], ["O", 0.0963, 0.7503, 0.3178], ["O", 0.2754, 0.5358, 0.3384], ["La", 0.7071, 0.7206, 0.5329], ["N", 0.6616, 0.7015, 0.8293], ["La", 0.6915, 0.2075, 0.6301], ["O", 0.014, 0.0681, 0.8336], ["O", 0.1192, 0.3956, 0.2427], ["La", 0.4325, 0.5647, 0.6241], ["La", 0.3171, 0.6766, 0.7289], ["La", 0.0384, 0.5224, 0.636], ["O", 0.6197, 0.3351, 0.5865], ["La", 0.0284, 0.0523, 0.7413], ["O", 0.0781, 0.7323, 0.6527], ["La", 0.167, 0.2754, 0.8583], ["La", 0.7509, 0.7306, 0.3894], ["La", 0.0784, 0.546, 0.3006], ["O", 0.5628, 0.5853, 0.2874], ["N", 0.8423, 0.6499, 0.5673], ["O", 0.6385, 0.8289, 0.3491], ["La", 0.0127, 0.162, 0.2606], ["O", 0.6998, 0.3826, 0.8476], ["La", 0.4618, 0.2563, 0.845], ["La", 0.3163, 0.8823, 0.6277], ["O", 0.1435, 0.9869, 0.4433], ["La", 0.0929, 0.2112, 0.6223], ["O", 0.4971, 0.4228, 0.6585], ["O", 0.8184, 0.7588, 0.2377], ["La", 0.3534, 0.4952, 0.2659], ["O", 0.2311, 0.4099, 0.7927], ["O", 0.2819, 0.3142, 0.4142], ["O", 0.5411, 0.5829, 0.4187], ["O", 0.7377, 0.5492, 0.3502], ["O", 0.5189, 0.4157, 0.7849], ["O", 0.5762, 0.3148, 0.2625], ["La", 0.7939, 0.9205, 0.8492], ["La", 0.6961, 0.383, 0.7541], ["La", 0.5028, 0.0833, 0.3773], ["O", 0.4609, 0.0982, 0.6498], ["O", 0.8163, 0.4175, 0.6694], ["La", 0.1584, 0.5834, 0.8475], ["La", 0.609, 0.2703, 0.4975], ["La", 0.3725, 0.4173, 0.4955], ["O", 0.3341, 0.8705, 0.718], ["O", 0.7242, 0.1865, 0.3528], ["O", 0.1689, 0.7591, 0.4788], ["La", 0.801, 0.2665, 0.8653], ["O", 0.9111, 0.8259, 0.8848], ["La", 0.7119, 0.5194, 0.2647], ["La", 0.9203, 0.3023, 0.5212], ["La", 0.6457, 0.8133, 0.2657], ["O", 0.0229, 0.4958, 0.3819], ["La", 0.1265, 0.3806, 0.4037], ["O", 0.7931, 0.2587, 0.7747], ["O", 0.2651, 0.5039, 0.8984], ["O", 0.7971, 0.0455, 0.2736], ["O", 0.5262, 0.1684, 0.7717], ["N", 0.3241, 0.9633, 0.8662], ["O", 0.403, 0.2328, 0.5159], ["La", 0.3434, 0.3543, 0.732], ["N", 0.5009, 0.0474, 0.2821], ["O", 0.0141, 0.358, 0.8467], ["La", 0.7634, 0.9315, 0.6415], ["La", 0.6325, 0.0455, 0.7664], ["O", 0.4546, 0.596, 0.7285], ["O", 0.9641, 0.3001, 0.6093], ["La", 0.3665, 0.1474, 0.2647], ["O", 0.2785, 0.5427, 0.4569], ["O", 0.3497, 0.6908, 0.8153], ["H", 0.815, 0.7772, 0.2023], ["H", 0.1528, 0.6831, 0.1922], ["H", 0.1002, 0.4163, 0.2098], ["H", 0.8799, 0.4381, 0.2431], ["H", 0.0423, 0.7018, 0.8774], ["H", 0.3157, 0.893, 0.8429], ["H", 0.3107, 0.4727, 0.9175], ["H", 0.3997, 0.9776, 0.8872]]}, "definitions": "The barrier for holes is the channel's valence edge less the insulator's, and that for electrons is the insulator's conduction edge less the channel's. By our own rule, the glass's valence edge passes over one filled level for every 20 anions, which in oxides usually puts it 0.2 to 0.7 eV under the highest, and with nitrogen can put it further. Its conduction edge passes over up to as many empty levels that are spread over fewer than ten atoms.", "notes_on_the_results": {"why_null": "Most of this design's stacks have no gap, so charge can cross their interfaces and pin the line-up. The mean barriers are left null, as are those of each stack with no gap."}, "run_times": ["r²SCAN and HSE06 on the channel in our DFT code, 2 runs (3 to 12 atoms): 17 to 235 s each on 16 vCPUs (AMD EPYC, Intel Xeon).", "melt, quench and vibrations of the glass with PET-MAD, 6 runs (92 atoms): 1,346 to 2,414 s each on 4 vCPUs (AMD EPYC).", "r²SCAN relaxation of the glass in our DFT code, 6 runs (92 atoms): 142 to 926 s each on 16 vCPUs (AMD EPYC, Intel Xeon).", "levels of the glass in our DFT code, once with HSE06 and twice with dielectric-dependent PBE0, 6 runs (92 atoms): 283 to 610 s each on 16 vCPUs (AMD EPYC, Intel Xeon).", "melt and quench of the film with PET-MAD, 16 runs (137 atoms): 1,112 to 4,088 s each on 4 vCPUs (AMD EPYC, Intel Xeon).", "relaxation of the sheet on the film with PET-MAD and D3, 16 runs (173 atoms): 159 to 730 s each on 4 vCPUs (AMD EPYC).", "r²SCAN+rVV10 relaxation of the stack in our DFT code, 16 runs (173 atoms): 170 to 827 s each on 16 vCPUs (AMD EPYC, Intel Xeon)."]}